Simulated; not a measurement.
{"formula": "Ba2RuRhGe2", "space_group": "P-4m2", "property": "phonon-limited electrical resistivity", "method": {"name": "An attempt at harmonic phonons and their coupling to the electrons by linear response in r²SCAN, without spin–orbit coupling, and then at the Boltzmann equation, whose result our own script scales to the converged plasma energy", "program": "dft"}, "notes": ["The second relaxation and the linear response have no dispersion forces."], "caution": "Some of these results are doubtful; see the notes after them.", "structure": {"cell": {"a": 4.313, "c": 8.367}, "sites": [["Ba", "2g", 0, 0.5, 0.3072], ["Ru", "1a", 0, 0, 0], ["Rh", "1b", 0.5, 0.5, 0], ["Ge", "2g", 0, 0.5, 0.8559]], "relaxed_in": "r²SCAN+rVV10", "starting_structure": "a calculated one from the Open Quantum Materials Database"}, "values": {"resistivity_300K_microohm_cm": null}, "ground_state": {"method": "r²SCAN+rVV10", "program": "dft", "energy_above_hull_meV_per_atom": 7, "magnetic_order": "none"}, "notes_on_the_results": {"notes": ["No value is given. r²SCAN relaxes it to a rather different crystal.", "The run's numbers follow all the same. They may be far off.", "The DFT code relaxed the crystal again in r²SCAN, where its volume is 13.9% larger, its cell's proportions change by 15% and its atoms move by up to 0.21 Å. Linear response gave its harmonic phonons and their coupling to the electrons, on a mesh that stands for a supercell 12 Å wide. The electrons' smearing of 0.4 eV, with which the phonons were calculated, can hide a weak charge-density wave. For the sums over the Fermi surface, the phonons and their coupling were interpolated onto a much denser mesh.", "By the Boltzmann equation, phonons give a perfect crystal 105 μΩ cm at 300 K, as the inverse of its mean conductivity. It is 104 in the plane of a and b, and 106 along c.", "Carriers, in r²SCAN: a plasma energy of 2.36 eV, 1.25 states per eV per atom at the Fermi level, and a root mean square speed of 0.22 × 10⁶ m/s. The plasma energy is a root mean square over directions. It is 2.37 in the plane of a and b, and 2.33 along c. The density of states is averaged over much less than 0.1 eV, and a mean over that range differs from it.", "Scattering: λ = 0.53, and λ_tr = 0.57 with each collision counted by how much it turns the current. Half of λ_tr comes from phonons under 9.5 meV. The lifetime, by Drude's formula, is 8.42 fs.", "In μΩ cm, the resistivity is 1207 λ_tr over the square of the plasma energy in eV, times 0.98 for how fully 300 K excites the phonons, and times 0.87 for the rest: the current favours the states that scatter least, and the bands change within kT of the Fermi level. With only the temperature and the phonons' excitation changed, as in Ziman's formula, it rises by 0.348% per K at 300 K, and falls to 21.1 μΩ cm at 77 K, where that formula errs high. Half of the resistivity at 77 K comes from phonons under 8.7 meV.", "The mean free path, weighted by the current, is 2.62 nm. That is so short that a real crystal's resistivity would begin to saturate, below this value. A square wire 8 nm wide along c, the best of three directions at right angles, would have 130 μΩ cm, if its walls scatter every electron diffusely. Wires in other directions may differ: in our two tests on cubic metals, they gave up to 7% more in NiAl, and about twice as much in ReO₃.", "By Drude's formula, the resistivity is scaled from the plasma energy on the Fermi surface's mesh to the converged one. The mean free path isn't scaled, and its change with the mesh isn't given. With an eighth of the points on the mesh for the Fermi surface, the resistivity comes out 1% higher, and changes by up to 3% along single directions, and the wire's differs by 2%. The density of states on the mesh for the Fermi surface is 3% above the converged one, so λ is probably about as much too high. The figure that is given for the states at the Fermi level is the converged one, and not the mesh's. The phonons' own mesh wasn't refined. At q = (0, 0, 0.5), q = (0.5, 0, 0.5) and q = (0.5, 0.5, 0.5) in the reciprocal axes of the cell that is given, where a distortion would double the primitive cell, the phonons are merely interpolated, so an instability there could be missed.", "The Fermi level lies on a narrow peak, where the density of states is 78% above its mean over about 0.2 eV either way. The smeared phonons don't feel that peak, and scattering would wash it out, so λ may be too high."], "on_the_method": {"known_error": "In our tests it gave 0.35 to 1.6 times the measured resistivities of 37 compounds, and typically 0.85 times. Those runs had passed the checks that this one failed."}}, "run_times": {"this_property": ["r²SCAN single point (6 atoms, 64 k-points): 8 s on 4 vCPUs (Intel Xeon).", "r²SCAN relaxation, 2 runs (6 atoms, 216 k-points): 15 s (2 steps) and 49 s (10 steps) on 4 vCPUs (Intel Xeon).", "r²SCAN relaxation (6 atoms, 486 k-points, 2 steps): 13 s on 16 vCPUs (Intel Xeon).", "r²SCAN DFPT electron–phonon coupling with its ground state, Boltzmann resistivity and Eliashberg equations (6 atoms, 216 k-points, 8-point q-mesh, 4,096-point fine k- and q-mesh): 55 min on 16 vCPUs (Intel Xeon).", "Together these used 15 vCPU-hours."]}}